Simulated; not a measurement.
{"formula": "BaRuGe", "space_group": "P4/nmm", "property": "orbital make-up of the electronic states", "method": {"name": "r²SCAN+rVV10, with Löwdin's projections of the states", "program": "our DFT code", "known_error": "In our tests on 61 crystals, our DFT code and VASP agreed within 0.05 eV on a centre and 1 point on a share nine times in ten, but another choice of orbitals often changes a share by 10 to 60% of itself, and typically moves a centre by 0.1 eV, or by 0.3 for an early metal's d and 0.7 for a metal's p."}, "notes": ["Our DFT code projects the states on free atoms' orbitals, made orthogonal by Löwdin's method, and our own script averages over energy, so counts and shares are approximate.", "A shell's centre is the mean energy of the middle 80% of its filled states, over all its element's atoms, and its marks are the means around their 10% and 90% points. Its count includes its share of the bonds, so a formally empty shell has one too.", "Energies are from the Fermi level, and states are counted down to −12 eV, or −17 for Ba 5p, Ge 4s and Ge 4p. A shell may have gaps between its marks, so its centre is a mean and needn't be a level. Weight in a distant band can pull a mark far out, and the centre too.", "Densities of states are of both spins, and are converged to about 5%, except beside narrow peaks and in dips. Those at the Fermi level are averaged over about 0.1 eV, so beside a steep edge they take in its tail.", "The rest of the states lies in shells that aren't named, such as most elements' outer s, or in no orbital, as between the atoms. Most metals' empty p shells aren't projected on, so their neighbours' counts and shares take in part of that weight.", "The empty d shell of Ba is projected on for the shares, and not for the counts.", "The d shell of Ba is wide enough to take in part of the neighbours' states, so its weight at the Fermi level can be too high.", "These states are calculated without spin–orbit coupling, which would split Ba 5p."], "structure": {"origin_choice": 2, "cell": {"a": 4.418, "c": 7.763}, "sites": [["Ba", "2c", 0.25, 0.25, 0.3092], ["Ru", "2a", 0.75, 0.25, 0], ["Ge", "2c", 0.25, 0.25, 0.8533]], "relaxed_in": "r²SCAN+rVV10", "starting_structure": "a calculated one from the Open Quantum Materials Database"}, "values": {"filled_shells": {"Ba 5p": {"electrons_per_atom": 5.9, "centre_eV": -13.98, "lower_mark_eV": -14.3, "upper_mark_eV": -13.4}, "Ru 4d": {"electrons_per_atom": 7.7, "centre_eV": -2.12, "lower_mark_eV": -4.3, "upper_mark_eV": -0.8}, "Ge 4s": {"electrons_per_atom": 1.5, "centre_eV": -8.81, "lower_mark_eV": -9.5, "upper_mark_eV": -5.2}, "Ge 4p": {"electrons_per_atom": 3.1, "centre_eV": -2.91, "lower_mark_eV": -5.1, "upper_mark_eV": -0.9}}, "states_at_the_fermi_level_per_eV_per_atom": 0.41, "mean_states_per_eV_per_atom_in_ranges_from_the_fermi_level": {"−1.5 to 0 eV": 0.88, "−0.3 to 0 eV": 0.28, "0 to 0.3 eV": 0.57, "0 to 1.5 eV": 0.74}, "shares_at_the_fermi_level_percent": {"Ba 5d": 40, "Ru 4d": 30, "Ge 4p": 15, "Ge 4s": 1, "the rest": 14}, "states_at_the_fermi_level_per_eV_per_atom_of_its_element": {"Ba 5d": 0.49, "Ru 4d": 0.38, "Ge 4s": 0.011, "Ge 4p": 0.19}}, "ground_state": {"method": "r²SCAN+rVV10", "program": "our DFT code", "energy_above_hull_meV_per_atom": 12, "magnetic_order": "none"}, "notes_on_the_results": {"notes": ["Within 1.5 eV of the Fermi level the density of states, per eV and atom and averaged over about 0.1 eV, is highest (2.00) at −0.85 eV. It stays above half of that from −1.03 to −0.73 eV. Within 1.5 eV of the Fermi level it is lowest (0.26) at −0.15 eV."]}, "run_times": {"this_property": ["Our DFT code, r²SCAN+rVV10 single point with density of states, 2 runs (6 atoms, 320 k-points, 2,025-point k-mesh for the density of states): 12 to 13 s each on 16 vCPUs (AMD EPYC).", "Of these, the runs added for the analysis of the shells (methods run: r²SCAN+rVV10) used 3.5 vCPU-minutes.", "Of these, the runs added for the analysis of the Fermi level (methods run: r²SCAN+rVV10) used 3.2 vCPU-minutes.", "A calculation may also rest on runs that weren't added for it."]}}